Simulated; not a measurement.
{"formula": "Ti4WGa3", "space_group": "I4/mmm", "property": "Bader charges", "method": {"name": "r²SCAN, with Bader's analysis of the density", "program": "our DFT code", "known_error": "In our tests on over 100 crystals, our DFT code's and VASP's mean charges of an element differed by 0.01 e in the median, and by about 0.3 e at most, in perchlorates, where our DFT code's match a calculation with all the electrons."}, "notes": ["Sites are numbered by element in the order of the structure's list, and are given only where an element's atoms differ by 0.05 e or more.", "A Bader charge is not an oxidation state: in a salt it's usually smaller, and in an alloy it also counts how the atoms share the space.", "Our own script averages the atoms' charges, and gives any maximum of the density on a bond between two like atoms of a non-metal or metalloid to those atoms.", "Electrons between the atoms, as in an electride, count as an atom's unless the density has a maximum there.", "The values leave out spin–orbit coupling."], "structure": {"cell": {"a": 4.409, "c": 12.821}, "sites": [["Ti", "8g", 0, 0.5, 0.1233], ["W", "2a", 0, 0, 0], ["Ga", "2b", 0, 0, 0.5], ["Ga", "4e", 0, 0, 0.2423]], "relaxed_in": "r²SCAN", "starting_structure": "a calculated one from the Alexandria database"}, "values": {"mean_charges_e": {"Ti": 1.12, "W": -1.42, "Ga": -1.03}, "charges_of_unlike_sites_e": {"Ga1": -0.93, "Ga2": -1.07}, "mean_basin_volumes_Å3": {"Ti": 11.1, "W": 23.0, "Ga": 19.1}}, "ground_state": {"method": "r²SCAN", "program": "our DFT code", "energy_above_hull_meV_per_atom": 44, "magnetic_order": "none"}, "run_times": {"this_property": ["Our DFT code, r²SCAN single point with Bader charges (8 atoms, 800 k-points): 39 s on 4 vCPUs (AMD EPYC)."]}}